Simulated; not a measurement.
{"formula": "Sr3NiScO6", "space_group": "C2/c", "property": "magnetic ground state among collinear orders", "method": {"name": "r²SCAN+U (U = 2.4 eV on Ni)", "program": "dft", "known_error": "On oxides and halides with a U in our tests, it told rightly whether a magnet has a net moment or is an antiferromagnet in 158 of 184, missed measured ordered moments by 0.3 μB on average, and gave an order to 10 of 11 that really have none."}, "notes": ["The moments are spins alone, and a site's is that within a sphere whose radius is about 0.4 of its atom's shortest bond.", "A label such as O3 counts that element's sites, in the structure's order.", "In our tests on oxides, the gap in r²SCAN with a U missed measured ones by 0.5 eV on average, and was about as often too wide as too narrow.", "With a U, an order of the d orbitals can distort a crystal far more than it really does."], "caution": "Some of these results are doubtful; see the notes after them.", "values": {"magnetic_order": "ferromagnetic", "kind_of_order_is_decided_in_this_method": true, "net_moment_μB_per_formula_unit": 1.0, "magnetisation_T": 0.08, "site_moments_μB": {"Ni": 0.97, "O3": 0.09, "O1": -0.06}, "list_of_orders_from_another_structure_or_filling": [{"order": "parallel spins (1.2 μB on Ni)", "energy_meV_per_magnetic_atom": 0}, {"order": "spins opposed in none of the Ni–Ni pairs at 5.42 Å, 1/3 at 5.86 Å and 1/3 at 6.64 Å (1.2 μB on Ni)", "energy_meV_per_magnetic_atom": 11.6}, {"order": "spins opposed in none of the Ni–Ni pairs at 5.42 Å, 2/3 at 5.86 Å and 2/3 at 6.64 Å (1.2 μB on Ni)", "energy_meV_per_magnetic_atom": 25}, {"order": "spins opposed in half of the Ni–Ni pairs at 5.42 Å, half at 5.86 Å and 1/3 at 6.64 Å (1.2 μB on Ni)", "energy_meV_per_magnetic_atom": 27}, {"order": "spins opposed in all of the Ni–Ni pairs at 5.42 Å, all at 5.86 Å and none at 6.64 Å (1.2 μB on Ni)", "energy_meV_per_magnetic_atom": 28}]}, "structure": {"cell": {"a": 8.934, "b": 9.641, "c": 6.787, "beta": 93.99}, "sites": [["Sr", "4e", 0, 0.1191, 0.25], ["Sr", "8f", 0.1866, 0.4333, 0.3795], ["Ni", "4c", 0.25, 0.25, 0], ["Sc", "4e", 0, 0.7458, 0.25], ["O", "8f", 0.0664, 0.3449, 0.0383], ["O", "8f", 0.1221, 0.0943, 0.9078], ["O", "8f", 0.2169, 0.3211, 0.7037]], "relaxed_in": "r²SCAN+U (U = 2.4 eV on Ni)", "starting_structure": "a calculated one from the Materials Project"}, "ground_state": {"method": "r²SCAN+U", "program": "dft", "energy_above_hull_meV_per_atom": 0}, "notes_on_the_results": {"notes": ["By their coarse meshes of k-points, the list's energies can be several meV off.", "The runs in the list of orders had another structure, spin state or filling of the orbitals than the ground state, so their energies don't measure the coupling of its spins.", "The crystal's relaxation began in space group R-3c with 22 atoms in the primitive cell, and didn't keep that symmetry.", "This is the lowest state found from ten collinear starts. The list's distances and energies, per Ni, are from rougher runs with fewer k-points, on the structure to which parallel spins first relaxed. With the two compared states relaxed and with the full k-points, the best other state lies 1.0 meV per Ni higher. The list leaves out further states, from +52 up.", "Parallel spins gain 155 meV per Ni on leaving the crystal's symmetry, under which the electrons share a degenerate level's orbitals equally. That comes from filling some of those orbitals rather than others, together with the distortion, and mostly from the filling if the atoms hardly move.", "The electrons with a U may settle in several states, and this is the lowest that a search found in this cell. The orbitals with a U have less symmetry than the starting structure, and the atoms were free to follow."]}}